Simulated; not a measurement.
{"formula": "Po2Se", "space_group": "P6_3mc", "property": "refractive index and optical absorption", "method": {"name": "r²SCAN+rVV10 by independent particles, moved to HSE06's gap, without excitons, local fields, phonons or spin–orbit coupling", "program": "dft", "known_error": "In our test on PbTe, whose gap spin–orbit coupling nearly closes, this method falsely made it a solar cell of 28% efficiency."}, "notes": ["Local fields would lower the index and the absorption most for light polarised perpendicular to its layers. In our tests on four layered semiconductors, that index less the one within the layers was 0.2 to 0.6 too high, so a large birefringence may be half the real one, and a small one many times too small or of the wrong sign.", "The onsets share the error of HSE06's gap. We have no test against measurement on compounds of Po or At, and in our tests on 56 of Tl, Pb or Bi, HSE06 without spin–orbit coupling missed the measured gap by 0.5 eV on average, and was usually too wide.", "Coordinates of k are in the reciprocal axes of the conventional cell.", "The remaining notes are on the crystal's structure and ground state.", "Nearly all the compounds of Po from which the hull is built are copies of like elements' compounds, so a missing competing phase is likelier than usual.", "Without spin–orbit coupling, the gap in r²SCAN+rVV10 of a compound of Pb, Bi or Po can be far wider than the real one, as it is in PbTe and Bi₂Te₃.", "With spin–orbit coupling a gap in r²SCAN+rVV10 is usually too narrow, so it needn't be nearer the real one than the gap without."], "caution": "Some of these results are doubtful; see the notes after them.", "structure": {"cell": {"a": 4.234, "c": 12.676}, "sites": [["Po", "2a", 0, 0, 0], ["Po", "2b", "1/3", "2/3", 0.1566], ["Se", "2b", "1/3", "2/3", 0.7861]], "relaxed_in": "r²SCAN+rVV10", "starting_structure": "a guess, made by putting other elements into another crystal's structure, with its cell estimated from like compounds, by learned potentials and a fit to DFT's volumes"}, "values": {"refractive_index_at_long_wavelengths": 5.55, "electronic_permittivity": 30.9, "refractive_index_at_589_nm": 6.73, "refractive_index_at_589_nm_by_polarisation": {"across c": 6.71, "along c": 6.8}, "birefringence_at_long_wavelengths": 0.036, "birefringence_at_589_nm": 0.09, "abbe_number": null, "onset_of_direct_absorption_at_1_per_μm_eV": 1.0, "onset_above_band_gap_eV": 0.3, "onset_of_direct_absorption_at_10_per_μm_eV": 1.18, "direct_absorption_at_589_nm_per_μm": 120, "efficiency_of_an_ideal_solar_cell_0.5_μm_thick_by_direct_absorption_percent": 18.3}, "ground_state": {"method": "r²SCAN+rVV10", "program": "dft", "energy_above_hull_meV_per_atom": 0, "magnetic_order": "none"}, "notes_on_the_results": {"notes": ["Spin–orbit coupling takes much of HSE06's gap, so this spectrum, which lacks it, may be far from the real one.", "Every transition is moved up by 0.17 eV, which makes the least direct gap 0.99 eV, as in HSE06. The band gap in HSE06 is 0.70 eV, and without phonons nothing is absorbed between the two.", "The transition across r²SCAN+rVV10's least direct gap, at a point near k = (0.19, 0, 0.03), is allowed: its Kane energy 2|p|²/m is 2.64 eV, as a mean over polarisations (1.9 across c and 4.2 along c). Another strong transition lies only 0.07 eV higher, and isn't counted.", "The polarisations' onsets lie close together: their spread, from where one reaches 1 per μm to where all do, is 0.02 eV.", "Up to 8 eV, the mean ε₂, smoothed by 0.1 eV, has a peak of 72 at 2.1 eV.", "Light of 589 nm lies above the direct gap, so the index there is the real part of a complex one, which we haven't tested and which can change fast with the wavelength. The mean index doesn't rise from 656 nm to 486, where it is 8.01 and 3.59, so it has no Abbe number.", "Sunlight (AM1.5G) offers 60.8 mA/cm² above the band gap of 0.70 eV, of which a film 500 nm thick on a mirror, with no reflection at its front, absorbs 48.1 by direct transitions. With only the radiative loss of a perfect absorber with that gap, a film's efficiency would be 18.3%.", "Spin–orbit coupling, which is left out, leaves little or no band gap, and may move the onsets too. A solar cell's efficiency could be far from this one.", "The remaining notes are on the crystal's structure and ground state.", "Spin–orbit coupling takes the ground state's density of states at the Fermi level from 0.00 to 0.19 per eV per atom."]}, "run_times": {"this_property": ["HSE06 single point with band energies (6 atoms, 147 k-points, bands at 5 k-points): 58 s on 16 vCPUs (AMD EPYC).", "r²SCAN+rVV10 single point with independent-particle optics, 2 runs (6 atoms, 243 k-points): 24 s (1 k-point for the optics, 11 empty bands) and 4.1 min (35 empty bands, k·p interpolation between the k-points) on 4 vCPUs (AMD EPYC).", "Together these used 34 vCPU-minutes."]}}